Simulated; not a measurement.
{"property": "adsorption energy", "adsorbate": "EtSH", "adsorbate_name": "ethanethiol", "adsorbate_formula": "C2H6S", "surface": "bare IrO₂(110)", "series": ["Adsorption of EtSH on the bare (110) faces of rutile oxides, changing the metal"], "definition": "The energy of the slab with one adsorbate, less those of the relaxed clean slab and the free adsorbate, so that a negative one means binding. It has no zero-point, thermal or spin–orbit term.", "method": "Plane-wave PAW DFT in our DFT code, with a dipole correction and Gaussian smearing of 0.2 eV, extrapolated to none. r²SCAN+rVV10 relaxed the slabs at a cutoff of 570 eV with a shifted 2×2 mesh, and their energies are single points with a Γ-centred 3×3 mesh. rev-vdW-DF2 and vdW-DF2 each relaxed the lowest structure and its references again, with no search of its own (so a looser form may be lower in it) and with the slab scaled to its own lattice, at 510 eV (570 for vdW-DF2). VASP 6.6.1 repeated the main single points at 600 eV, from two starts of the spins and with a free moment. Its slabs had real-space projectors, and each of their starts began with a rough run in RPBE. The free adsorbate is in a box, at Γ with 0.01 eV of smearing, relaxed from a conformer that the learned potential OrbMol chose. Our DFT code's cutoffs are the middle of a smooth edge, and its single points have its search for lower electronic states. The slab's runs have no spin.", "slab": "The slab was cut from the bulk crystal, with 3 trilayers. The lowest is held at the bulk's places. Its cell has 72 O and 36 Ir, and one adsorbate on one side, which is 0.83 per nm².", "search": "The learned potential PET-MAD with D3 and another learned potential proposed poses from 240 starts and 48 further moves. DFT took a few steps in 11 trials, and went on to relax 5. The search was for the whole molecule, and didn't look for its reactions, whose products may lie much lower. Starts were put in contact, so a barrier may lie between the gas and a structure here.", "known_errors": "Against 5 measured energies of small molecules on RuO₂, IrO₂ and TiN, r²SCAN+rVV10 failed our check. It missed them by 0.47 eV on average (41% of their mean), mostly binding too strongly. The other methods' errors in the energies were 31% in rev-vdW-DF2, 17% in vdW-DF2 and 36% in RPBE. None of those adsorbates had S. Against the RPA on its own structures, on Cu, Ru, Mo and TiN, r²SCAN+rVV10 bound molecules more strongly by 0.42 eV on average (44%, in 38 cases), and atoms and radicals by 0.45 eV (12%, in 17). rev-vdW-DF2 did so by 21% and 13%. In 70 random cases, two searches that were at least as thorough as this one differed by over 0.05 eV in five (by up to 1.2 eV, or about 50%), and in a sixth only one of them found a minimum with the molecule whole. So a lower structure is missed in a few per cent or more. In 25 cases, 1.3 to 2 times the area moved the energy by 0.02 eV on average (1%), and 0.19 at most. On ten metallic faces two more held layers moved CO's and O's energies by 0.06 eV on average (2%), and by 0.13 at most.", "notes": ["This thin slab shears by about 0.2 Å across its rows, which a thick one may not."], "adsorption_energy_eV": {"r²SCAN+rVV10": -3.07, "rev-vdW-DF2": -2.73, "vdW-DF2": -2.14, "r²SCAN+rVV10 in VASP": -3.07}, "agreement": "The 3 functionals agree on the sign. They span 0.93 eV, or 30% of r²SCAN+rVV10's value.", "lower_product_from_another_start": {"about": "So in r²SCAN+rVV10 the whole adsorbate is at best metastable. The barrier to this wasn't calculated and may be high, and other products may lie lower.", "binding": "It is split into C2H5S (bonded to the surface's Ir) and H (bonded to the surface's O). Within the adsorbate 1 S–H bond opened.", "energy_from_the_same_zero_eV": {"r²SCAN+rVV10": -3.81, "rev-vdW-DF2": -3.38, "vdW-DF2": -2.8}}, "log10_of_the_desorption_rate_per_s": {"about": "Only an estimate, which takes the binding energy for the barrier. Its prefactor of 1e16 per second is assumed, and could be off by two or three powers of ten. Each 0.1 eV of error in the energy is about another, and r²SCAN+rVV10 mostly binds too strongly, so the true rate is probably higher, and may lie outside the range. A reaction may come first.", "150 °C": {"r²SCAN+rVV10": -21, "range_over_the_functionals": [-21, -9]}, "300 °C": {"r²SCAN+rVV10": -11, "range_over_the_functionals": [-11, -3]}}, "in_r²SCAN+rVV10": {"geometry": {"about": "A bond here is a distance within 0.4 Å of the sum of two covalent radii, or 0.3 Å with H.", "binding": "Its S is bonded to 1 Ir of the surface; 1 of its H is bonded to 1 Ir of the surface; 1 of its C is bonded to 1 Ir of the surface. It donates 1 hydrogen bond.", "bonds_to_the_surface": {"adsorbate S (which had bonds to 1 C and 1 H) to surface Ir (which had 5 O among its neighbours)": {"ang": [2.3], "bond_index_ICOBI": [0.58]}, "adsorbate H (which had bonds to 1 C) to surface Ir (which had 5 O among its neighbours)": {"ang": [1.84], "bond_index_ICOBI": [0.13]}, "adsorbate C (which had bonds to 1 C and 3 H) to surface Ir (which had 5 O among its neighbours)": {"ang": [2.52], "bond_index_ICOBI": [0.16]}}, "hydrogen_bonds_ang": [{"adsorbate S–H···O": 2.12}], "height_of_its_lowest_S_over_the_outermost_O_ang": 1.11, "its_most_changed_bonds_free_and_adsorbed_ang": {"C–H": [[1.091, 1.147], [1.09, 1.092], [1.09, 1.092], [1.093, 1.094]], "S–H": [[1.343, 1.367]]}, "angles_free_and_adsorbed_deg": {"at its bonded S": [[96.6], [99.2]]}, "largest_move_in_the_slab_but_for_H_ang": {"O": 0.15}, "shortest_distance_to_its_periodic_images_ang": 7.75}, "parts_of_the_energy_eV": {"straining_the_slab": 0.27, "straining_the_adsorbate": 0.33, "joining_the_two_in_those_shapes": -3.67}, "rVV10's_term_within_the_whole_eV": -0.48, "bader_charges_e": {"net_on_the_adsorbate's_atoms": 0.43, "at_its_closest_bonds_before_and_after": {"adsorbate S (which had bonds to 1 C and 1 H)": [0.0, 0.09], "adsorbate H (which had bonds to 1 C)": [-0.01, -0.01], "adsorbate C (which had bonds to 1 C and 3 H)": [0.06, -0.05], "surface Ir (which had 5 O among its neighbours)": [1.64, 1.58]}}, "dipole_of_the_free_adsorbate_debye": 1.72, "work_function_clean_and_covered_eV": [6.08, 4.98], "d_band_centre_of_the_clean_site_from_the_fermi_level_eV": {"Ir": -1.92}, "other_relaxed_structures": [{"binding": "Its S is bonded to 1 Ir of the surface; 1 of its H is bonded to 1 Ir of the surface; 1 of its C is bonded to 1 Ir of the surface. It donates 1 hydrogen bond.", "closest_bonds": ["adsorbate S (which had bonds to 1 C and 1 H) to surface Ir (which had 5 O among its neighbours), 2.30 Å", "adsorbate H (which had bonds to 1 C) to surface Ir (which had 5 O among its neighbours), 1.84 Å"], "energy_from_the_same_zero_eV": -3.04}, {"binding": "Its S is bonded to 1 Ir of the surface; 1 of its H is bonded to 1 Ir of the surface; 1 of its C is bonded to 1 Ir of the surface. It donates 1 hydrogen bond.", "closest_bonds": ["adsorbate S (which had bonds to 1 C and 1 H) to surface Ir (which had 5 O among its neighbours), 2.31 Å", "adsorbate H (which had bonds to 1 C) to surface Ir (which had 5 O among its neighbours), 1.85 Å"], "energy_from_the_same_zero_eV": -2.99}], "structure": {"about": "In Å, from the slab's nearest atom, with z along the outward normal.", "cell_ang": [[11.395, 0.0, 0.0], [-4.374, 10.522, 0.0], [0.0, 0.0, 30.0]], "adsorbate": ["C -0.23 0.21 2.50", "C -1.64 0.44 3.03", "S -2.59 1.83 2.35", "H 0.37 -0.36 3.22", "H -0.31 -0.61 1.70", "H 0.33 1.12 2.27", "H -2.28 -0.43 2.87", "H -1.60 0.64 4.11", "H -1.65 2.81 2.46"], "nearest_atoms_of_the_slab": ["Ir 0.00 0.00 0.00", "O -0.87 4.37 1.24", "Ir -2.62 1.76 0.05", "O 1.76 2.63 1.24", "O 0.66 -1.90 0.00", "O -1.72 -2.58 1.23", "O -1.99 -0.13 -0.05", "O -0.63 1.90 0.02", "O -4.34 -0.83 1.24", "O 2.00 0.12 0.11", "O -3.28 3.66 0.09", "O -4.62 1.64 0.03", "Ir -3.06 -1.75 0.05", "Ir 0.45 3.51 0.06", "Ir -0.43 -3.51 0.06", "Ir -2.18 5.27 0.07", "Ir 3.08 1.75 0.07", "Ir 2.64 -1.76 -0.04", "O 0.11 0.14 -1.93", "O -1.75 -2.63 -1.17"]}}, "as_the_other_functionals_relaxed_it": {"rev-vdW-DF2": {"lattice_longer_by_percent": 0.6, "bond_from_its_S_to_Ir_ang": 2.32}, "vdW-DF2": {"lattice_longer_by_percent": 3.3, "binding": "Its S is bonded to 1 Ir of the surface.", "bond_from_its_S_to_Ir_ang": 2.4}}, "orbital_levels_from_the_vacuum_eV": {"about": "An empty level within 1.2 eV of the vacuum is left out.", "r²SCAN+rVV10": {"free_adsorbate": {"highest_filled": -5.78}}}, "runs_below": "They are those on the slab with its adsorbate, and any that ran out of memory. The references' had like inputs, and are left out with their warnings. The first steps were stopped after six on purpose, which our DFT code can call a failure.", "run_times": ["relaxations with a learned potential, and not DFT (117 atoms): 34 s on one shared H100.", "search for poses with the learned potential PET-MAD-S 1.6.0 and D3 (117 atoms): 1,007 s on 16 vCPUs (AMD EPYC).", "r²SCAN+rVV10 first steps from several poses in our DFT code, 4 runs (117 atoms): 259 to 3,084 s each on 8 vCPUs (AMD EPYC, Intel Xeon).", "r²SCAN+rVV10 relaxation in our DFT code, 4 runs (117 atoms): 233 to 1,069 s each on 8 vCPUs (AMD EPYC, Intel Xeon).", "r²SCAN+rVV10 single point in our DFT code, 4 runs (117 atoms): 344 to 579 s each on 16 vCPUs (AMD EPYC, Intel Xeon).", "rev-vdW-DF2 relaxation in our DFT code, 2 runs (117 atoms): 329 to 427 s each on 8 vCPUs (Intel Xeon).", "rev-vdW-DF2 single point in our DFT code, 2 runs (117 atoms): 127 to 130 s each on 16 vCPUs (Intel Xeon).", "vdW-DF2 relaxation in our DFT code, 2 runs (117 atoms): 374 to 556 s each on 8 vCPUs (AMD EPYC, Intel Xeon).", "vdW-DF2 single point in our DFT code, 2 runs (117 atoms): 197 to 253 s each on 16 vCPUs (Intel Xeon)."]}